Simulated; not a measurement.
{"material": "amorphous P₂Si₂O₉ on Ge₇Sn", "family": "amorphous insulators on silicon, germanium and other cubic channels", "design": {"channel": "Ge7Sn", "host": "Si", "guest": "P", "share": 0.5, "nitrogen": 0}, "what": "one cell of amorphous P₂Si₂O₉", "formula": "O81P18Si18", "method": "Quenched from the melt with the learned potential PET-MAD, which also gave the vibrations, and relaxed with its cell in r²SCAN (our DFT code). The gap with vibrations is from one snapshot, so its difference from the gap at rest is noisy. A gap is at Γ. It passes over one filled level for every 20 anions, and up to as many empty ones that are spread over fewer than ten atoms. The optical permittivity is from r²SCAN in VASP.", "check_against_measurements": {"summary": "This method failed its check, against internal photoemission from one group on 12 channels and photoemission from seven groups on silicon. Between channels, a change in the insulator's conduction edge over the channel's valence edge was 0.68 eV off (root mean square), where 0.5 was allowed and predicting no change gives 0.70. A change of insulator was 0.69 eV off for electrons, against 0.64, and 0.87 for holes, against 0.92. Without silica, both were about twice as far off as predicting no change. Against internal photoemission, the conduction edges of insulators other than silica lay 0.5 eV too low on silicon, on average, and 0.5 eV too high on germanium. Barriers for holes were 0.7 eV too high on average, and Al₂O₃'s and HfO₂'s on silicon 0.9 to 2.3 eV too high. Nine of the alloy channels weren't compared, SiGe among them. The channel's gap, which the barrier for electrons subtracts, is unchecked, as are the density, the permittivity and the bonds.", "properties": {}}, "caveats": ["By our own rule, a cell is partly crystallised if its cations' strongest Bragg peak is over half a perfect crystal's. Glassy ones have 0.15 to 0.4 of it, and some lie between.", "The hybrid's gaps of these glasses can miss those of real films by about 2 eV either way. Silica's is 9.9 eV against a measured 8.9 (Afanas'ev and Stesmans, 2000)."], "quench_ps": 13.8, "partly_crystallised": false, "density_g_cm3": 1.999, "optical_permittivity_zz": 2.011, "gap_ev": {"r2scan": 5.475, "hse06": 6.594, "dielectric_dependent_pbe0": 9.942, "dielectric_dependent_pbe0_with_vibrations": 9.444}, "cations": {"P": {"anions_around": 4.0, "median_bond_angstrom": 1.57}, "Si": {"anions_around": 4.0, "median_bond_angstrom": 1.617}}, "largest_force_left_ev_angstrom": 0.073, "structure_from_learned_potential": {"lattice_angstrom": [[12.641, 0.0, 0.0], [0.0, 12.641, 0.0], [0.0, 0.0, 12.641]], "sites_fractional": [["O", 0.819, 0.8521, 0.8366], ["P", 0.4013, 0.2531, 0.3093], ["O", 0.0886, 0.3126, 0.2283], ["O", 0.0522, 0.0674, 0.7366], ["Si", 0.0814, 0.0085, 0.8475], ["O", 0.802, 0.2789, 0.3869], ["O", 0.958, 0.4972, 0.6525], ["O", 0.3592, 0.1875, 0.3939], ["Si", 0.3555, 0.9685, 0.0412], ["O", 0.1615, 0.9897, 0.4371], ["O", 0.3055, 0.2852, 0.2289], ["P", 0.9532, 0.9166, 0.2695], ["O", 0.1276, 0.6744, 0.6568], ["Si", 0.0158, 0.3933, 0.6034], ["O", 0.1621, 0.7822, 0.4815], ["O", 0.8005, 0.6401, 0.3143], ["P", 0.0213, 0.3255, 0.8356], ["Si", 0.6176, 0.1034, 0.1912], ["O", 0.5038, 0.1143, 0.2352], ["O", 0.4826, 0.7952, 0.279], ["O", 0.1129, 0.3761, 0.9054], ["O", 0.3105, 0.8767, 0.9645], ["O", 0.6195, 0.8894, 0.8394], ["O", 0.0494, 0.8539, 0.2575], ["O", 0.1186, 0.4114, 0.5261], ["Si", 0.9444, 0.5252, 0.7776], ["O", 0.6767, 0.6531, 0.6898], ["O", 0.2885, 0.9074, 0.5864], ["Si", 0.1639, 0.1172, 0.0559], ["O", 0.0774, 0.9191, 0.6104], ["O", 0.5107, 0.4231, 0.9168], ["Si", 0.2043, 0.366, 0.2288], ["O", 0.6106, 0.3306, 0.7762], ["O", 0.5757, 0.1563, 0.8661], ["O", 0.7378, 0.6308, 0.5032], ["O", 0.5605, 0.6077, 0.3073], ["O", 0.889, 0.9807, 0.6543], ["P", 0.7972, 0.2536, 0.2596], ["Si", 0.3579, 0.8146, 0.6418], ["O", 0.201, 0.4245, 0.1118], ["O", 0.4264, 0.2691, 0.8082], ["O", 0.7284, 0.8746, 0.0087], ["Si", 0.0545, 0.0585, 0.4252], ["Si", 0.0952, 0.6938, 0.7789], ["O", 0.1932, 0.5786, 0.4705], ["P", 0.4562, 0.792, 0.1553], ["P", 0.6797, 0.8651, 0.1195], ["O", 0.7737, 0.3452, 0.195], ["O", 0.8485, 0.7435, 0.6349], ["O", 0.9339, 0.7639, 0.9775], ["O", 0.1189, 0.0766, 0.9451], ["O", 0.665, 0.5079, 0.8424], ["P", 0.554, 0.7152, 0.3445], ["O", 0.8579, 0.8298, 0.3397], ["O", 0.264, 0.0431, 0.0866], ["Si", 0.1751, 0.901, 0.5263], ["P", 0.7759, 0.7589, 0.2954], ["O", 0.0758, 0.1621, 0.3575], ["O", 0.6656, 0.7811, 0.3446], ["O", 0.9853, 0.2225, 0.8708], ["O", 0.034, 0.4956, 0.3625], ["P", 0.998, 0.0124, 0.6378], ["P", 0.838, 0.5946, 0.4318], ["O", 0.5584, 0.9386, 0.4672], ["P", 0.814, 0.3626, 0.478], ["Si", 0.2582, 0.8406, 0.8544], ["O", 0.9992, 0.782, 0.7856], ["O", 0.8221, 0.4741, 0.4122], ["O", 0.4998, 0.4965, 0.7267], ["O", 0.7551, 0.7793, 0.1741], ["O", 0.8856, 0.9597, 0.1854], ["O", 0.6952, 0.71, 0.8944], ["O", 0.0484, 0.5835, 0.8207], ["O", 0.9079, 0.2012, 0.2403], ["Si", 0.2015, 0.3578, 0.0006], ["P", 0.1326, 0.4816, 0.4202], ["O", 0.4885, 0.3273, 0.2974], ["O", 0.9585, 0.9932, 0.3699], ["O", 0.1901, 0.7313, 0.8558], ["O", 0.3107, 0.3863, 0.9418], ["O", 0.4044, 0.6988, 0.1151], ["Si", 0.1978, 0.6804, 0.5494], ["O", 0.2031, 0.2357, 0.0333], ["P", 0.5378, 0.2244, 0.7681], ["P", 0.7438, 0.7117, 0.6027], ["O", 0.9289, 0.3392, 0.5225], ["P", 0.9369, 0.8283, 0.8823], ["O", 0.6256, 0.1264, 0.0638], ["P", 0.558, 0.842, 0.5277], ["O", 0.9792, 0.943, 0.8918], ["O", 0.6716, 0.8073, 0.5682], ["O", 0.8433, 0.5955, 0.8037], ["O", 0.0174, 0.094, 0.5449], ["Si", 0.0362, 0.1984, 0.2419], ["O", 0.4498, 0.0349, 0.9866], ["O", 0.3496, 0.8235, 0.7679], ["Si", 0.7198, 0.6169, 0.8066], ["O", 0.178, 0.9316, 0.8158], ["O", 0.7192, 0.157, 0.2535], ["O", 0.5204, 0.737, 0.4608], ["O", 0.9333, 0.4135, 0.8413], ["O", 0.4541, 0.2426, 0.0107], ["O", 0.407, 0.9023, 0.1418], ["O", 0.2187, 0.4322, 0.343], ["P", 0.5642, 0.4445, 0.8062], ["O", 0.5411, 0.1733, 0.6664], ["O", 0.0784, 0.1192, 0.1505], ["P", 0.7074, 0.8339, 0.8868], ["O", 0.0564, 0.33, 0.7118], ["O", 0.7328, 0.3676, 0.5587], ["O", 0.9361, 0.6398, 0.4679], ["Si", 0.421, 0.3301, 0.924], ["O", 0.4851, 0.829, 0.6241], ["O", 0.5747, 0.8023, 0.1028], ["Si", 0.5261, 0.1383, 0.9851], ["O", 0.3183, 0.703, 0.5913], ["O", 0.6628, 0.9644, 0.1815]]}, "structure_after_r2scan": {"lattice_angstrom": [[12.247, 0.164, -0.314], [0.164, 13.281, -0.565], [-0.314, -0.565, 12.083]], "sites_fractional": [["O", 0.8313, 0.8744, 0.83], ["P", 0.4615, 0.2034, 0.3402], ["O", 0.1452, 0.2224, 0.3054], ["O", 0.0443, 0.0698, 0.6909], ["Si", 0.0939, 0.0268, 0.8063], ["O", 0.8487, 0.2736, 0.4099], ["O", 0.9683, 0.5088, 0.6992], ["O", 0.4138, 0.1181, 0.3879], ["Si", 0.3826, 0.0042, 0.0202], ["O", 0.0968, 0.9278, 0.3859], ["O", 0.358, 0.2606, 0.2719], ["P", 0.8861, 0.8255, 0.2532], ["O", 0.1387, 0.6694, 0.6643], ["Si", 0.0306, 0.4036, 0.6607], ["O", 0.1156, 0.7459, 0.47], ["O", 0.7986, 0.5721, 0.3206], ["P", 0.0277, 0.3646, 0.9], ["Si", 0.6489, 0.1343, 0.1856], ["O", 0.5294, 0.1505, 0.2275], ["O", 0.4694, 0.7812, 0.2191], ["O", 0.1265, 0.4021, 0.9791], ["O", 0.3537, 0.9235, 0.9182], ["O", 0.6262, 0.9012, 0.7909], ["O", 0.9886, 0.777, 0.2249], ["O", 0.1375, 0.4165, 0.5893], ["Si", 0.9641, 0.5582, 0.827], ["O", 0.6845, 0.6346, 0.7038], ["O", 0.2406, 0.8955, 0.547], ["Si", 0.1812, 0.1372, 0.0254], ["O", 0.0255, 0.9042, 0.58], ["O", 0.5198, 0.475, 0.9783], ["Si", 0.2391, 0.3063, 0.2974], ["O", 0.593, 0.3869, 0.8071], ["O", 0.5648, 0.2111, 0.8619], ["O", 0.7246, 0.6116, 0.5041], ["O", 0.4382, 0.5897, 0.2215], ["O", 0.8527, 0.0003, 0.6467], ["P", 0.8229, 0.2759, 0.2786], ["Si", 0.3406, 0.8236, 0.5865], ["O", 0.1952, 0.373, 0.1951], ["O", 0.4103, 0.3367, 0.8578], ["O", 0.7126, 0.9298, 0.9859], ["Si", 0.9897, 0.9988, 0.3725], ["Si", 0.1147, 0.7131, 0.789], ["O", 0.1881, 0.554, 0.4795], ["P", 0.4904, 0.8209, 0.1031], ["P", 0.7082, 0.9123, 0.1096], ["O", 0.7684, 0.3656, 0.2413], ["O", 0.7969, 0.7685, 0.6253], ["O", 0.9679, 0.8309, 0.987], ["O", 0.1416, 0.1105, 0.897], ["O", 0.6688, 0.5507, 0.8883], ["P", 0.5008, 0.6747, 0.2686], ["O", 0.797, 0.7572, 0.2988], ["O", 0.271, 0.0538, 0.0665], ["Si", 0.121, 0.8667, 0.4939], ["P", 0.754, 0.6512, 0.2398], ["O", 0.0011, 0.0745, 0.2806], ["O", 0.6289, 0.6621, 0.2626], ["O", 0.9756, 0.2746, 0.929], ["O", 0.0401, 0.4311, 0.3984], ["P", 0.9608, 0.008, 0.6064], ["P", 0.8345, 0.5683, 0.449], ["O", 0.6226, 0.8521, 0.4149], ["P", 0.8307, 0.3487, 0.5166], ["Si", 0.2832, 0.8686, 0.8174], ["O", 0.0106, 0.795, 0.782], ["O", 0.8297, 0.4545, 0.4633], ["O", 0.4783, 0.5526, 0.7918], ["O", 0.779, 0.6312, 0.1244], ["O", 0.8188, 0.8674, 0.1459], ["O", 0.7009, 0.7529, 0.8962], ["O", 0.0732, 0.6227, 0.8562], ["O", 0.9366, 0.25, 0.2288], ["Si", 0.2207, 0.361, 0.0657], ["P", 0.1428, 0.4444, 0.464], ["O", 0.5353, 0.2813, 0.3907], ["O", 0.8859, 0.9223, 0.336], ["O", 0.2198, 0.7697, 0.8487], ["O", 0.3263, 0.4246, 0.0437], ["O", 0.4645, 0.754, 0.0051], ["Si", 0.185, 0.6663, 0.5414], ["O", 0.2426, 0.2429, 0.0283], ["P", 0.5097, 0.2927, 0.7863], ["P", 0.7104, 0.6963, 0.6047], ["O", 0.945, 0.3363, 0.5804], ["P", 0.9556, 0.8641, 0.8759], ["O", 0.6521, 0.1596, 0.0575], ["P", 0.5455, 0.7978, 0.4724], ["O", 0.9955, 0.9724, 0.8632], ["O", 0.5913, 0.7378, 0.5733], ["O", 0.8567, 0.6276, 0.8434], ["O", 0.966, 0.0593, 0.493], ["Si", 0.044, 0.1744, 0.2311], ["O", 0.4624, 0.0889, 0.986], ["O", 0.3638, 0.8411, 0.718], ["Si", 0.7272, 0.6405, 0.8342], ["O", 0.1885, 0.9454, 0.775], ["O", 0.7573, 0.1749, 0.2563], ["O", 0.4873, 0.7062, 0.3954], ["O", 0.955, 0.4643, 0.9033], ["O", 0.4889, 0.2895, 0.0485], ["O", 0.4468, 0.9323, 0.1122], ["O", 0.2404, 0.3797, 0.4153], ["P", 0.556, 0.4972, 0.8594], ["O", 0.4832, 0.2573, 0.6726], ["O", 0.0804, 0.1435, 0.1063], ["P", 0.7117, 0.8635, 0.8635], ["O", 0.0712, 0.3548, 0.7762], ["O", 0.7381, 0.3367, 0.5827], ["O", 0.933, 0.6211, 0.4868], ["Si", 0.435, 0.3834, 0.9881], ["O", 0.447, 0.8553, 0.5231], ["O", 0.6229, 0.8323, 0.1234], ["Si", 0.5402, 0.1864, 0.9882], ["O", 0.3098, 0.7069, 0.5521], ["O", 0.6808, 0.0087, 0.1774]]}, "run_times": ["r²SCAN and HSE06 on the channel's crystal in our DFT code (8 atoms): 55 s on 16 vCPUs (Intel Xeon).", "melt, quench and vibrations of the glass with PET-MAD, 6 runs (117 atoms): 1,514 to 3,008 s each on 4 vCPUs (AMD EPYC, Intel Xeon).", "r²SCAN relaxation of the glass in our DFT code, 6 runs (117 atoms): 183 to 1,057 s each on 16 vCPUs (AMD EPYC).", "levels of the glass in our DFT code, once with HSE06 and twice with dielectric-dependent PBE0, 6 runs (117 atoms): 254 to 480 s each on 16 vCPUs (AMD EPYC).", "melt and quench of the insulator on the channel with PET-MAD, 10 runs (247 atoms): 591 to 1,438 s each on 16 vCPUs (AMD EPYC, Intel Xeon).", "r²SCAN relaxation of the stack in our DFT code, 10 runs (247 atoms): 266 to 717 s each on 16 vCPUs (AMD EPYC, Intel Xeon)."]}